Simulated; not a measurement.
{"formula": "Ag2BiSbSe4", "space_group": "Imma", "property": "point defect", "of": {"defect": "Sn on Bi's site"}, "method": {"name": "r²SCAN supercell at one k-point, searched from several starting structures in PBEsol, corrected for its size, and set against HSE06's band edges", "program": "VASP 6.6.1, with our DFT code for the band edges and the permittivity, and pydefect 0.10.1 for the correction"}, "notes": ["Charges from +1 to −1 were calculated, in a supercell of 64 atoms whose images lie 11.6 Å apart. There, at one mean-value k-point, away from Γ, VASP relaxed eight defect structures with PBEsol, and then, with r²SCAN, the best at each charge that the defect held. A relaxation stops, often at its first step in the second functional, once it is predicted to gain under 4 meV more in the first or 8 meV in the second, and that gain is counted. One that runs out of steps may have up to 50 meV left. The size correction (after Kumagai and Oba) uses a static permittivity of 80 to over 200 by axis.", "The remaining notes are on the crystal's structure and ground state.", "r²SCAN puts Cu's and Ag's filled d levels too high, so such a compound's gap is typically 0.6 to 1.1 eV too narrow, and can close."], "caution": "Some of these results are doubtful; see the notes after them.", "structure": {"cell": {"a": 8.181, "b": 8.224, "c": 11.604}, "sites": [["Ag", "4a", 0, 0, 0], ["Ag", "4c", 0.25, 0.25, 0.25], ["Bi", "4b", 0, 0, 0.5], ["Sb", "4d", 0.25, 0.25, 0.75], ["Se", "8h", 0, 0.0015, 0.246], ["Se", "8i", 0.2419, 0.25, 0.0007]], "relaxed_in": "r²SCAN", "starting_structure": "a calculated one from the Alexandria database"}, "values": {"host_band_gap_eV": 0.66, "stable_charges": null, "transition_levels": [{"charges": "0/-1", "above_valence_band_eV": null, "below_conduction_band_eV": null}], "formation_energy_with_fermi_level_at_valence_band_top_eV": {"0": null, "-1": 0.6}, "formation_energy_with_fermi_level_in_mid_gap_eV": null, "growth_for_these_energies": {"favours_the_defect": "most", "chemical_potentials_from_elements_at_0_K_eV": {"Sn": -0.65, "Bi": -0.45}, "in_equilibrium_with": ["the phases into which the crystal would decompose, in its place", "elemental Ag", "solid AgBiSe₂ from the Materials Project", "solid Bi₂Se₃ from the Materials Project", "solid Ag₈SnSe₆ from the Materials Project"]}, "unpaired_electrons": {"0": 1, "-1": 0}}, "ground_state": {"method": "r²SCAN", "program": "our DFT code", "energy_above_hull_meV_per_atom": 18, "magnetic_order": "none"}, "notes_on_the_results": {"notes": ["Aligned by the mean electrostatic potential, HSE06's valence-band top lies 0.22 eV below r²SCAN's, and its conduction-band bottom 0.07 eV above r²SCAN's, whose gap is 0.37 eV with the supercell's settings. These values leave out spin–orbit coupling, which narrows the ground state's gap by 0.08 eV. Unless it is said below, a deep level stays put while those edges move, so its depth changes by that edge's shift.", "At a charge of −1, it has 6 Se at 2.98 Å, where Bi had 6 Se at 2.95 Å. At a charge of +1, it has 6 Se at 2.79 Å, where Bi had 6 Se at 2.95 Å.", "These energies put the crystal 18 meV per atom above its competing phases of other formulas, which is within the functional's error, so it is taken as level with them, which narrows the chemical potentials' range or fixes them.", "The charge 0 misses being stable by 0.26 eV. But its hole is taken to move with the valence-band top from r²SCAN to HSE06, which adds 0.22 eV, while those at +1 aren't, in much the same structure. So it may be stable, and its energy and levels aren't settled. Whether a charge more positive than 0 is stable isn't known, since that turns on an energy that this method can't give.", "These numbers aren't settled, and are only for information. The charges that came out stable are +1 and −1. With the Fermi level at the valence-band top, the formation energy came out at −0.10 eV at a charge of +1 and 0.51 eV at 0. Counted from the valence-band top, the runs put the level (+1/−1) at 0.35 eV. In mid-gap the formation energy came out at 0.23 eV.", "With the Fermi level less than 0.06 eV below the conduction-band bottom its energy is below zero, so it would form until it had pushed the Fermi level back.", "Its structure at a charge of 0 isn't described here, and may differ by bonds that are broken or made. Only the nearest neighbours are listed, so longer bonds may be left out."], "on_the_method": {"known_error": "Twenty donors' levels were 0.15 eV from measured ones on average, but the seven deeper than 0.1 eV were 0.4 off and the worst 1.4; formation energies were 0.5 eV off for Schottky and Frenkel pairs, nearly all in halides, and a like calculation of neutral oxygen vacancies was 0.8 eV off."}}, "run_times": {"this_property": ["Our DFT code, HSE06 single point with band energies (16 atoms, 48 k-points, bands at 9 k-points): 6.2 min on 16 vCPUs (Intel Xeon).", "Our DFT code, HSE06 single point (16 atoms, 48 k-points): 3.6 min on 16 vCPUs (Intel Xeon).", "Our DFT code, r²SCAN single point with band energies (16 atoms, 48 k-points, bands at 4 k-points): 32 s on 4 vCPUs (Intel Xeon).", "Our DFT code, r²SCAN DFPT Γ-point phonons, permittivity and Born charges with their ground state (16 atoms, 72 k-points, 7×7×7 k-mesh for the density and further k-points of its own for the field's response): 9.0 min on 16 vCPUs (Intel Xeon).", "Our DFT code, r²SCAN DFPT Γ-point phonons with their ground state (16 atoms, 6×6×6 k-mesh): 6.0 min on 16 vCPUs (Intel Xeon).", "pydefect, finite-size charge corrections, 8 runs: 2 to 3 s each on 4 vCPUs (AMD EPYC), summing to 18 s.", "Its runs, timed or not, include those on the perfect crystal, and any on an element, but not those behind its hull of competing phases."]}}